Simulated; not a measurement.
{"formula": "GeO2", "space_group": "P4_2/mnm", "property": "dielectric response", "method": {"name": "r²SCAN perturbation theory, at 0 K", "program": "dft", "known_error": "In our tests against measurements, in r²SCAN, electronic permittivities of main-group and closed-shell compounds were typically 4% too high (65 crystals), and static ones under 20 were 4% off (85, mostly measured at room temperature)."}, "notes": ["The indices and the reflectance, at normal incidence, hold well below the gap and above the vibrations, and the polarisability is by Clausius and Mossotti's relation. A single permittivity is a mean over directions, and the single index and the reflectance follow from the mean electronic permittivity. The principal indices are listed lowest first, and the birefringence is their spread.", "Tensors have x along a and y in the plane of a and b, and a Born tensor is that of the atom at its site's listed position, with a row for each direction of the field.", "The listed frequencies are harmonic, at Γ and transverse, with each degenerate set given once. Stability away from Γ wasn't calculated.", "The remaining notes are on the crystal's structure and ground state.", "The gap in r²SCAN is typically 20 to 30% too narrow, by our tests."], "values": {"static_permittivity": 12.9, "electronic_permittivity": 4.01, "ionic_permittivity": 8.85, "refractive_index": 2.0, "principal_refractive_indices": [1.975, 1.975, 2.055], "birefringence": 0.081, "reflectance_below_the_gap": 0.111, "electronic_polarisability_Å3_per_formula_unit": 3.34, "static_permittivity_tensor": [[14.1, 0, 0], [0, 14.1, 0], [0, 0, 10.4]], "electronic_permittivity_tensor": [[3.9, 0, 0], [0, 3.9, 0], [0, 0, 4.22]], "born_charges_e": [{"site": "Ge", "mean": 4.22, "tensor": [[4.12, 0.55, 0], [0.55, 4.12, 0], [0, 0, 4.42]]}, {"site": "O", "mean": -2.11, "tensor": [[-2.06, -0.7, 0], [-0.7, -2.06, 0], [0, 0, -2.21]]}], "infrared_active_frequencies_cm-1": [311, 363, 502, 650], "permittivity_that_each_adds": [5.81, 0.01, 2.05, 0.98], "other_optical_frequencies_cm-1": [167, 213, 475, 523, 648, 691, 855], "highest_polar_longitudinal_frequency_cm-1": 822}, "measured": ["The measured highest Raman-active phonon that isn't an LO mode is 873 cm⁻¹, by Raman spectroscopy (Micoulaut et al., arXiv:cond-mat/0609730, 2006).", "The measured static permittivity is 14.5, in the basal plane (quoted by Bushick et al., arXiv:1911.09750, 2019).", "A measured frequency includes anharmonicity, which a harmonic one leaves out, and a mode that the measurement doesn't see can lie higher.", "A static permittivity can change greatly with temperature where a phonon is soft.", "Measured: electronic permittivity 4.1 (in the basal plane).", "Measured: electronic permittivity 4.4 (along c).", "Measured: highest zone-centre phonon 873 cm⁻¹ (rutile-type, 300 K, micro-Raman spectroscopy).", "Measured: refractive index 2.016 (crystalline, 6-coordinated Ge, at 589 nm, mean over crystal directions if anisotropic).", "Measured: refractive index 2.05 (tetragonal, rutile).", "Measured on GeO2 (hexagonal, P3121): size of the birefringence 0.04.", "Measured: static permittivity 14.5 (single crystal, in the basal plane, infrared reflectance)."], "structure": {"cell": {"a": 4.411, "c": 2.87}, "sites": [["Ge", "2a", 0, 0, 0], ["O", "4f", 0.306, 0.306, 0]], "relaxed_in": "r²SCAN", "starting_structure": "a calculated one from the Materials Project"}, "ground_state": {"method": "r²SCAN", "program": "dft", "energy_above_hull_meV_per_atom": 0, "magnetic_order": "none"}, "notes_on_the_results": {"notes": ["Of the 8.85 that the ions add to the mean permittivity, 5.81 comes from the vibration at 311 cm⁻¹ (kinetic energy 70% O and 30% Ge), 2.05 from that at 502 cm⁻¹ (69% O and 31% Ge) and 0.98 from that at 650 cm⁻¹ (88% O and 12% Ge). The polar vibrations' mean frequency, weighted by what each adds and taken over inverse squares, is 354 cm⁻¹.", "The lowest optical vibration's kinetic energy is 100% O, and the highest one's 100% O.", "The structure's symmetry forbids piezoelectricity.", "The remaining notes are on the crystal's structure and ground state.", "The crystal's relaxation began in space group Pnnm with 6 atoms in the primitive cell, and ended within 0.03 Å of the higher symmetry of space group P4_2/mnm."]}, "run_times": {"this_property": ["r²SCAN DFPT Γ-point phonons, permittivity and Born charges with their ground state (6 atoms, 250 k-points, 360-point k-mesh for the field's response in a reduced basis): 1.7 min on 4 vCPUs (AMD EPYC)."]}}